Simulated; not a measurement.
{"formula": "MnS", "space_group": "F-43m", "property": "relaxed structure and ground state", "method": {"name": "r²SCANh", "program": "dft", "in_general": "The crystal is relaxed with density functional theory in a plane-wave PAW code, using r²SCANh, a hybrid of r²SCAN with a tenth of exact exchange, with spin. DFT starts from a learned potential's guess (PET-MAD or PET-OMat) where that lies near the starting structure, and from the starting structure too where the guess goes far. A few collinear magnetic orders are tried wherever a moment survives, and the relaxation keeps the starting symmetry unless such an order lowers it. All this is at 0 K, for perfectly ordered crystals, without zero-point energy, spin–orbit coupling, a Hubbard U or long-range dispersion forces. Here r²SCAN relaxes each crystal first and searches its magnetic orders. r²SCANh then relaxes it again on a coarser k-mesh, and its energy is corrected to the usual mesh by the change that r²SCAN shows between the two. That leaves an error of about 2 meV per atom in an insulator, and up to 20 in a metal. Where both functionals give a crystal no moments and a gap of over 0.15 eV, and r²SCAN shows that the coarser mesh displaces its structure, that is corrected in the same way."}, "structure": {"cell": {"a": 5.585}, "sites": [["Mn", "4a", 0, 0, 0], ["S", "4c", 0.25, 0.25, 0.25]], "relaxed_in": "r²SCANh", "starting_structure": "a measured one from the Crystallography Open Database", "before_relaxation": {"space_group": "F-43m", "cell": {"a": 5.6}, "sites": [["Mn", "4a", 0, 0, 0], ["S", "4c", 0.25, 0.25, 0.25]]}}, "values": {"volume_Å3_per_atom": 21.77, "density_g_per_cm3": 3.32, "formation_energy_eV_per_atom": -1.246, "band_gap_eV": 3.21, "least_direct_gap_eV": 3.24, "magnetic_order": "antiferromagnetic", "net_spin_moment_μB_per_formula_unit": 0.0, "largest_atomic_spin_moment_μB": 4.25}, "measured": ["Measured at an unlisted temperature: a = 5.600 Å (Wyckoff, Crystal Structures, volume 1, 1963; COD 9008854). The relaxed volume is 0.8% smaller."], "notes_on_the_results": {"notes": ["Relaxed MnS: space group F-43m, 2 atoms in the primitive cell, 21.77 Å³ per atom, 3.32 g/cm³", "Neighbours: Mn has 4 S at 2.42 Å [MnS₄ tetrahedron]. S has 4 Mn at 2.42 Å. The shortest Mn–Mn distance is 3.95 Å.", "Formation energy: −1.246 eV per atom, from antiferromagnetic δ-Mn (space group Im-3m, not its usual form) and orthorhombic S₈ (space group Fddd).", "Magnetism: antiferromagnetic, with no net moment. Spins are opposed in 2/3 of the Mn–Mn pairs at 3.95 Å and in 1/3 at 5.58 Å. The moments within atomic spheres, whose radii are about 0.4 of each atom's shortest bond and so grow with it, are Mn ±4.25 μB. r²SCAN searched the magnetic orders from four collinear starts, and its best with opposed spins was then relaxed in r²SCANh, as were parallel spins. In r²SCANh it lies 138 meV per Mn below them. In r²SCAN itself, the best order with opposed spins lies 195 meV per Mn below parallel spins.", "This order strains the crystal by up to 0.5%, which is averaged out in the structure above.", "r²SCAN had relaxed the crystal to 21.27 Å³ per atom.", "Band gap (r²SCANh): 3.21 eV, indirect. The least direct gap is 3.24 eV. That is in the zone of the magnetic cell, which is 4 times as large as the crystal's primitive cell and folds its bands. On this structure r²SCAN's gap is 2.17 eV, and its least direct gap is 2.25 eV."]}, "run_times": {"this_calculation": ["r²SCAN single point, 17 runs (spin-polarised): from 2 s (2 atoms, 6×6×6 k-mesh) to 75 s (8 atoms, 245 k-points) on 4 vCPUs (Intel Xeon), summing to 4.1 min.", "r²SCAN relaxation, 3 runs (spin-polarised): from 11 s (2 atoms, 432 k-points, 4 steps) to 51 s (8 atoms, 75 k-points, 5 steps) on 4 vCPUs (Intel Xeon), summing to 80 s.", "r²SCANh single point, 4 runs (spin-polarised): from 6 s (2 atoms, 128 k-points) to 33 s (8 atoms, 32 k-points) on 16 vCPUs (Intel Xeon), summing to 77 s.", "PBEsol+U single point, 2 runs (spin-polarised): 4 s (2 atoms, 4×4×4 k-mesh) and 10 s (8 atoms, 16 k-points) on 4 vCPUs (Intel Xeon).", "r²SCANh relaxation, 2 runs (spin-polarised, 4 steps): 20 s (2 atoms, 128 k-points) and 1.8 min (8 atoms, 32 k-points) on 16 vCPUs (Intel Xeon).", "r²SCAN single point with band energies, 2 runs (8 atoms, 245 k-points, spin-polarised): 45 s (bands at 11 k-points) and 62 s (bands at 39 k-points) on 4 vCPUs (Intel Xeon).", "r²SCANh single point with band energies (8 atoms, 75 k-points, bands at 2 k-points, spin-polarised): 61 s on 16 vCPUs (Intel Xeon).", "Together these used 1.7 vCPU-hours."]}}